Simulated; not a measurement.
{"formula": "Sr2InMoO6", "space_group": "I4/mmm", "property": "refractive index and optical absorption", "method": {"name": "r²SCAN+U by independent particles, moved to HSE06's gap, without excitons, local fields, phonons or spin–orbit coupling", "program": "dft", "known_error": "We have no test on magnets, and in our tests on 54 other crystals with direct gaps over 1.2 eV, it missed the refractive index measured below the gap by 3% on average."}, "notes": ["In a magnet one shift for all transitions is crude, and those within an ion's own shell, which colour many such crystals, are missing.", "Spin–orbit coupling, which is left out, may change the gap and this spectrum.", "The onsets share the error of HSE06's gap. In our one test on a magnet of a 4d or 5d metal HSE06's gap was about 2 eV wider than the measured one, and in 44 magnetic insulators of 3d metals it missed by 0.7 eV on average.", "The remaining notes are on the crystal's structure and ground state.", "The gap in r²SCAN+U may be too narrow, but a U on Mo or W can also open a gap in a crystal that is really a metal.", "r²SCAN+U can choose the wrong magnetic order, or give one to a crystal that really has none.", "A U can give moments to a compound with one d electron that really has none, as it does the metal SrVO₃, and VO₂, whose ions really pair."], "caution": "Some of these results are doubtful; see the notes after them.", "structure": {"cell": {"a": 5.798, "c": 8.01}, "sites": [["Sr", "4d", 0, 0.5, 0.25], ["In", "2a", 0, 0, 0], ["Mo", "2b", 0, 0, 0.5], ["O", "4e", 0, 0, 0.2642], ["O", "8h", 0.2572, 0.2572, 0]], "relaxed_in": "r²SCAN+U (U = 2.7 eV on Mo)", "starting_structure": "a calculated one from the Alexandria database"}, "values": {"refractive_index_at_long_wavelengths": 2.12, "electronic_permittivity": 4.5, "refractive_index_at_589_nm": 2.18, "refractive_index_at_589_nm_by_polarisation": {"across c": 2.14, "along c": 2.25}, "birefringence_at_long_wavelengths": 0.083, "birefringence_at_589_nm": 0.139, "abbe_number": null, "onset_of_direct_absorption_at_1_per_μm_eV": 3.32, "onset_above_band_gap_eV": 1.65, "onset_of_direct_absorption_at_10_per_μm_eV": 3.36, "direct_absorption_at_589_nm_per_μm": 0.62, "efficiency_of_an_ideal_solar_cell_0.5_μm_thick_by_direct_absorption_percent": 4.8}, "ground_state": {"method": "r²SCAN+U", "program": "dft", "energy_above_hull_meV_per_atom": 48, "magnetic_order": "antiferromagnetic"}, "notes_on_the_results": {"notes": ["Every transition is moved up by 0.48 eV, which makes the least direct gap 1.67 eV, as in HSE06. That is also its band gap, to within 0.02 eV.", "The transition across r²SCAN+U's least direct gap is forbidden or nearly so: its Kane energy 2|p|²/m is under 0.01 eV. The first transition at that point whose mean Kane energy is 1 eV or more lies 2.67 eV higher.", "Direct absorption that is under 1 per μm, but can still matter in a thick piece, begins at the least direct gap of 1.67 eV.", "Some polarisation reaches 1 per μm at 2.00 eV, and each has done so by 3.63 eV. But they don't all reach it at once until 3.78 eV. By axis, it is first reached at 3.31 eV across c and 3.62 eV along c.", "Up to 9 eV, the mean ε₂, smoothed by 0.1 eV, has peaks of 0.98 at 3.4 eV, 3.8 at 5.1 eV, 4.8 at 6.6 eV and 5.2 at 8.8 eV.", "Light of 589 nm lies above the direct gap, so the index there is the real part of a complex one, which we haven't tested and which can change fast with the wavelength. The mean index rises by 0.0457 from 656 to 486 nm, for an Abbe number of 25.8, which doesn't count, since the crystal absorbs at or near those wavelengths.", "Sunlight (AM1.5G) offers 23.6 mA/cm² above the band gap of 1.66 eV, of which a film 500 nm thick on a mirror, with no reflection at its front, absorbs 4.0. With only the radiative loss of a perfect absorber with that gap, a film's efficiency would be 4.8%.", "The order of its spins splits polarisations that the given structure makes alike, so the spread of the onsets is unsure, and the birefringence may owe something to that order.", "HSE06 can hold up moments and open a false gap in a compound of a 4d or 5d metal that is really a metal, as many ruthenates and molybdates are."]}, "run_times": {"this_property": ["HSE06 single point with band energies, 2 runs (20 atoms, 32 k-points, bands at 1 k-point, spin-polarised): 26 to 37 s each on 16 vCPUs.", "PBEsol+U single point, 2 runs (20 atoms, 8 k-points, spin-polarised): 8 s each on 4 vCPUs (Intel Xeon).", "PBEsol+U search for the lowest filling of the orbitals (20 atoms, 8 k-points, spin-polarised, light settings): 32 s on 4 vCPUs (Intel Xeon).", "r²SCAN+U single point with independent-particle optics (20 atoms, 192 k-points, 96-point k-mesh for the optics, 172 bands, k·p interpolation between the k-points, spin-polarised): 64 s on 16 vCPUs (AMD EPYC).", "r²SCAN+U single point with independent-particle optics (20 atoms, 192 k-points, 1 k-point for the optics, 56 empty bands, spin-polarised): 28 s on 16 vCPUs (AMD EPYC).", "Together these used 45 vCPU-minutes."]}}